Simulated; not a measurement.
{"formula": "GaSbO4", "space_group": "I4_1md", "property": "infrared spectrum", "method": {"name": "r²SCAN, from the harmonic vibrations at Γ and the Born charges", "program": "dft", "known_error": "In our tests of r²SCAN on 200 measured infrared and Raman lines of 41 crystals, half of the frequencies were within 1.6% and nine in ten within 7%, soft ones worst, but no intensity was compared with a measurement."}, "notes": ["By symmetry, the optical modes are 6B1 + 2B2, seen in Raman spectra alone; 5A1 + 9E, seen in both Raman and infrared spectra; and 2A2, seen in neither.", "Only a few kinds of bond are examined in naming a mode's motion, so it may also stretch others.", "The lines are at their harmonic, transverse frequencies. Stability away from Γ wasn't calculated. Intensities are areas, averaged over directions and for a mole of the formula as it's written. A relative one has the largest as 100, and is null where symmetry forbids the line. Brackets give the direction of the field that is absorbed. Only the main shares of the kinetic energy are given.", "The values leave out spin–orbit coupling.", "The remaining notes are on the crystal's structure and ground state.", "The gap in r²SCAN is typically 20 to 30% too narrow, by our tests."], "values": {"infrared_active_lines": 14, "strongest_line_cm-1": 470, "its_intensity_km_per_mol": 1185, "total_intensity_km_per_mol": 4537, "highest_polar_longitudinal_frequency_cm-1": 779, "lines": [{"frequency_cm-1": 131, "symmetry": "E (⊥ c)", "relative_intensity": 0, "raman_active": true, "kinetic_energy": "Ga 44%, Sb 35%, O 21%"}, {"frequency_cm-1": 136, "symmetry": "B2", "relative_intensity": null, "raman_active": true, "kinetic_energy": "O 100%"}, {"frequency_cm-1": 171, "symmetry": "B1", "relative_intensity": null, "raman_active": true, "kinetic_energy": "Sb 50%, Ga 43%"}, {"frequency_cm-1": 216, "symmetry": "E (⊥ c)", "relative_intensity": 6, "raman_active": true, "kinetic_energy": "Ga 58%, Sb 35%"}, {"frequency_cm-1": 259, "symmetry": "E (⊥ c)", "relative_intensity": 34, "raman_active": true, "kinetic_energy": "O 64%, Ga 34%"}, {"frequency_cm-1": 275, "symmetry": "A2", "relative_intensity": null, "raman_active": false, "kinetic_energy": "O 100%"}, {"frequency_cm-1": 278, "symmetry": "B2", "relative_intensity": null, "raman_active": true, "kinetic_energy": "O 100%"}, {"frequency_cm-1": 286, "symmetry": "E (⊥ c)", "relative_intensity": 66, "raman_active": true, "kinetic_energy": "O 78%, Sb 16%"}, {"frequency_cm-1": 313, "symmetry": "E (⊥ c)", "relative_intensity": 9, "raman_active": true, "kinetic_energy": "Sb 52%, Ga 26%, O 23%"}, {"frequency_cm-1": 332, "symmetry": "A1 (∥ c)", "relative_intensity": 13, "raman_active": true, "kinetic_energy": "Ga 70%, Sb 24%"}, {"frequency_cm-1": 346, "symmetry": "B1", "relative_intensity": null, "raman_active": true, "kinetic_energy": "Ga 56%, Sb 42%"}, {"frequency_cm-1": 411, "symmetry": "A2", "relative_intensity": null, "raman_active": false, "kinetic_energy": "O 100%"}, {"frequency_cm-1": 460, "symmetry": "E (⊥ c)", "relative_intensity": 0, "raman_active": true, "kinetic_energy": "O 96%", "motion": "stretches Ga–O"}, {"frequency_cm-1": 470, "symmetry": "A1 (∥ c)", "relative_intensity": 100, "raman_active": true, "kinetic_energy": "O 77%, Sb 21%", "motion": "stretches Ga–O"}, {"frequency_cm-1": 517, "symmetry": "A1 (∥ c)", "relative_intensity": 12, "raman_active": true, "kinetic_energy": "O 94%", "motion": "stretches Ga–O and Sb–O"}, {"frequency_cm-1": 532, "symmetry": "B1", "relative_intensity": null, "raman_active": true, "kinetic_energy": "O 99%", "motion": "stretches Ga–O"}, {"frequency_cm-1": 560, "symmetry": "E (⊥ c)", "relative_intensity": 41, "raman_active": true, "kinetic_energy": "O 97%", "motion": "stretches Ga–O"}, {"frequency_cm-1": 594, "symmetry": "E (⊥ c)", "relative_intensity": 19, "raman_active": true, "kinetic_energy": "O 98%", "motion": "stretches Sb–O"}, {"frequency_cm-1": 595, "symmetry": "B1", "relative_intensity": null, "raman_active": true, "kinetic_energy": "O 92%", "motion": "stretches Sb–O and Ga–O"}, {"frequency_cm-1": 651, "symmetry": "E (⊥ c)", "relative_intensity": 78, "raman_active": true, "kinetic_energy": "O 92%", "motion": "stretches Sb–O"}, {"frequency_cm-1": 667, "symmetry": "A1 (∥ c)", "relative_intensity": 0, "raman_active": true, "kinetic_energy": "O 100%", "motion": "stretches Sb–O"}, {"frequency_cm-1": 744, "symmetry": "B1", "relative_intensity": null, "raman_active": true, "kinetic_energy": "O 98%", "motion": "stretches Ga–O and Sb–O"}, {"frequency_cm-1": 757, "symmetry": "A1 (∥ c)", "relative_intensity": 4, "raman_active": true, "kinetic_energy": "O 98%", "motion": "stretches Sb–O and Ga–O"}, {"frequency_cm-1": 800, "symmetry": "B1", "relative_intensity": null, "raman_active": true, "kinetic_energy": "O 100%", "motion": "stretches Sb–O"}]}, "structure": {"cell": {"a": 6.509, "c": 6.091}, "sites": [["Ga", "4a", 0, 0, 0], ["Sb", "4a", 0, 0, 0.4858], ["O", "8b", 0, 0.1917, 0.7418], ["O", "8b", 0, 0.1976, 0.2445]], "relaxed_in": "r²SCAN", "starting_structure": "a calculated one from the Open Quantum Materials Database"}, "ground_state": {"method": "r²SCAN", "program": "dft", "energy_above_hull_meV_per_atom": 0, "magnetic_order": "none"}, "notes_on_the_results": {"notes": ["The Born charges, as means over directions and each element's atoms, are 3.46 for Ga, 4.88 for Sb and −2.09 for O. A line's dipole needn't follow from the mean Born charges, since their principal values run from −3.01 to −1.32 for O."]}, "run_times": {"this_property": ["r²SCAN DFPT Γ-point phonons, permittivity and Born charges with their ground state (12 atoms, 5×5×5 k-mesh, further k-points of its own for the field's response): 25 s on 16 vCPUs (AMD EPYC)."]}}